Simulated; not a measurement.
{"formula": "La4Ir2Sb", "space_group": "Cmcm", "property": "electric field gradients and quadrupole couplings", "method": {"name": "r²SCAN", "program": "our DFT code", "known_error": "In our tests on 74 crystals, none a known magnet or with a U, 83 quadrupole couplings lay typically 10% from the measured ones, but small ones can be far off, and in four salts with nearly degenerate d orbitals Fe's Mössbauer splittings were mostly 1.6 to 3 times too large."}, "notes": ["The gradients are for atoms at rest. Vzz is the tensor's principal value of largest size. A coupling is the size of eQVzz/h, for the isotope's tabulated quadrupole moment Q (Stone, IAEA, INDC(NDS)-0833, 2021). A site's number counts its element's sites in the structure's order. The gradients are calculated with harder PAW data than usual, which can change the gradients at elements other than Ir by about a tenth.", "Spin–orbit coupling is left out, which can move the gradients at and beside Ir and Sb. In our tests it moved some heavy elements' by next to nothing, and Bi's in Bi₂Se₃ by over half.", "The gradient at Ir is less sure than the known error says. In our repeats of gradients over 0.3 × 10²¹ V/m² that passed our other checks, our DFT code's and VASP's sizes differed by over a quarter at 17 of 48 sites of Ni and 12 of 44 of Ir, against 4% of all others.", "At La1, La2, La3 and Sb, a coarser mesh of k-points may change the gradient by up to a quarter, or by 0.04 × 10²¹ V/m² where it is small.", "The gradients are those of the magnetic state, whose order, uneven filling of the orbitals or slight distortion can give a site a gradient or an asymmetry that the structure's symmetry forbids. Where it makes a site's atoms differ, the largest is given. An NQR line leaves out the hyperfine field of that order, which would split it."], "caution": "The crystal's structure or ground state is in some doubt; see the notes after the results.", "structure": {"cell": {"a": 4.369, "b": 14.005, "c": 13.981}, "sites": [["La", "4a", 0, 0, 0], ["La", "4c", 0, 0.4359, 0.25], ["La", "8f", 0, 0.271, 0.6095], ["Ir", "8f", 0, 0.37, 0.0603], ["Sb", "4c", 0, 0.1064, 0.25]], "relaxed_in": "r²SCAN", "starting_structure": "a calculated one from the Alexandria database"}, "values": {"sites": {"La1": {"Vzz_1e21_V_per_m2": 6.77, "asymmetry": 0.43, "isotope": "139La", "quadrupole_coupling_size_MHz": 33.7, "highest_NQR_line_MHz": 7.09}, "La2": {"Vzz_1e21_V_per_m2": 6.02, "asymmetry": 0.02, "isotope": "139La", "quadrupole_coupling_size_MHz": 30.0, "highest_NQR_line_MHz": 6.42}, "La3": {"Vzz_1e21_V_per_m2": 16.3, "asymmetry": 0.05, "isotope": "139La", "quadrupole_coupling_size_MHz": 81.2, "highest_NQR_line_MHz": 17.4}, "Sb": {"Vzz_1e21_V_per_m2": -7.18, "asymmetry": 0.04, "isotope": "121Sb", "quadrupole_coupling_size_MHz": 94.3, "highest_NQR_line_MHz": 28.3}}}, "ground_state": {"method": "r²SCAN", "program": "our DFT code", "energy_above_hull_meV_per_atom": 23, "magnetic_order": "ferromagnetic", "kind_of_order_is_decided_in_this_method": false}, "notes_on_the_results": {"notes": ["By Löwdin's projections, Ir's d orbitals hold 8.15 electrons, and dxy + dx²−y² − (dxz + dyz)/2 − dz² is +0.10, with z along the axis of Vzz. These counts move charge from anions to cations, so they compare only between sites with like neighbours, and to about 0.03 electron. A positive imbalance makes Vzz more positive, but uneven p orbitals, which aren't counted, often outweigh it.", "The remaining notes are on the crystal's structure and ground state.", "Another structure of this formula, one built by analogy with a form of La₄Ir₂Tl, in space group Pnma, lies 16 meV per atom below the crystal.", "The magnetic order is undecided, since a rougher run with opposed spins, which are slight within the atomic spheres, ended near or below parallel spins and wasn't followed up. DFT often gives a metal weak moments that the real one lacks, so this one's may not be real."]}, "run_times": {"this_property": ["Our DFT code, r²SCAN single point with electric field gradients, 2 runs (14 atoms, spin-polarised, 800 eV cutoff): 3.6 min (216 k-points) and 6.2 min (450 k-points) on 16 vCPUs (AMD EPYC).", "Our DFT code, r²SCAN single point, 2 runs (14 atoms, 216 k-points, spin-polarised): 92 s to 1.9 min each on 16 vCPUs (AMD EPYC).", "Together these used 3.5 vCPU-hours."]}}